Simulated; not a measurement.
{"material": "amorphous Ti₀.₇Si₀.₃O₂ on 4H-SiC", "family": "amorphous insulators on GaN and silicon carbide", "design": {"channel": "4H-SiC", "host": "Ti", "guest": "Si", "share": 0.3, "nitrogen": 0}, "what": "one cell of amorphous Ti₀.₇Si₀.₃O₂", "formula": "Ti25O72Si11", "method": "Quenched from the melt with the learned potential PET-MAD, which also gave the vibrations, and relaxed with its cell in r²SCAN (our DFT code). The gap with vibrations is from one snapshot, so its difference from the gap at rest is noisy. A gap is at Γ. It passes over one filled level for every 20 anions, and up to as many empty ones that are spread over fewer than ten atoms. The number of empty levels that are passed over is 4 in r²SCAN, 2 in HSE06, and in dielectric-dependent PBE0 2 at rest and 3 in the snapshot. So those four gaps may not all end on the same level. With 2 empty levels passed over in each, and the same filled ones, the gaps would be 3.72, 4.93, 6.26 and 5.85 eV. Our DFT code is version 0.2.0, and VASP is version 6.6.1, in our patched build r10. PET-MAD gives forces in two ways, as the gradient of its energy and by a quicker direct prediction, which needn't agree with it. This cell was quenched with the gradient, and the glasses in the method's own check against measurements with the direct forces. The optical permittivity is from r²SCAN in VASP.", "check_against_measurements": {"summary": "Barriers for holes were compared with 18 photoemission values from three groups, mostly of simple oxides on GaN. A change of insulator within one group's values was 0.63 eV off, against 1.03 eV for predicting no change, but among the metal oxides alone it was hardly better than predicting no change. Barriers for electrons failed the same check (1.6 eV off, no better than no change), and oxynitrides, the interface's own dipole and the other properties are unchecked.", "properties": {"barrier for holes": {"bar": "missed, with an error in a change of 0.63 eV, where 0.5 was allowed and predicting no change gives 1.03", "least_change_taken_as_resolved": "0.65 eV"}}, "failed": {"barrier for electrons": "an error in a change of 1.63 eV, against a bar of 0.50 and 1.60 for predicting no change"}}, "known_limit": "Against 12 measured cases on GaN and SiC, ten of this method's conduction edges were within about 0.8 eV, as often high as low. MgO's was about 3 eV too low, and that of an oxide of Al and Ti 1.5 eV too high. So a change in the barrier for electrons between insulators was no better than predicting none.", "caveats": ["By our own rule, a cell is partly crystallised if its cations' strongest Bragg peak is over half a perfect crystal's. Glassy ones have 0.15 to 0.4 of it, and some lie between.", "The hybrid's gaps of these glasses can miss those of real films by about 2 eV either way. Silica's is 9.9 eV against a measured 8.9 (Afanas'ev and Stesmans, 2000), and MgO's barriers on GaN are 2.3 eV for holes and 0.1 for electrons, against a measured 1.2 and 2.8 (Supardan and colleagues, 2019)."], "quench_ps": 14.1, "partly_crystallised": false, "density_g_cm3": 2.527, "optical_permittivity_zz": 3.275, "gap_ev": {"r2scan": 3.821, "hse06": 4.934, "dielectric_dependent_pbe0": 6.257, "dielectric_dependent_pbe0_with_vibrations": 5.883}, "cations": {"Si": {"anions_around": 4.0, "median_bond_angstrom": 1.622}, "Ti": {"anions_around": 4.72, "median_bond_angstrom": 1.85}}, "largest_force_left_ev_angstrom": 0.02, "structure_from_learned_potential": {"lattice_angstrom": [[12.038, 0.0, 0.0], [0.0, 12.038, 0.0], [0.0, 0.0, 12.038]], "sites_fractional": [["O", 0.8811, 0.6095, 0.7059], ["O", 0.7907, 0.7712, 0.2905], ["Si", 0.118, 0.6674, 0.8883], ["O", 0.8114, 0.1973, 0.1696], ["O", 0.357, 0.8948, 0.3441], ["O", 0.4616, 0.3941, 0.5031], ["O", 0.4041, 0.8744, 0.7605], ["O", 0.402, 0.2028, 0.5952], ["O", 0.1466, 0.885, 0.481], ["Ti", 0.9708, 0.7264, 0.7258], ["O", 0.0644, 0.2657, 0.4899], ["Ti", 0.223, 0.6324, 0.6578], ["O", 0.8428, 0.27, 0.9492], ["O", 0.6021, 0.811, 0.9943], ["O", 0.4152, 0.7161, 0.1762], ["O", 0.4142, 0.2211, 0.9616], ["O", 0.1107, 0.6057, 0.7668], ["O", 0.2964, 0.7588, 0.613], ["Ti", 0.7793, 0.4354, 0.4517], ["O", 0.4974, 0.9445, 0.1507], ["O", 0.2368, 0.136, 0.7219], ["O", 0.6121, 0.3009, 0.8994], ["Ti", 0.6326, 0.6396, 0.9226], ["Ti", 0.1066, 0.3971, 0.533], ["Ti", 0.1114, 0.1619, 0.3799], ["Si", 0.5542, 0.4029, 0.8317], ["O", 0.641, 0.443, 0.3946], ["O", 0.806, 0.2124, 0.7391], ["Ti", 0.8011, 0.8967, 0.5377], ["O", 0.047, 0.2399, 0.2471], ["Ti", 0.5416, 0.1551, 0.913], ["Ti", 0.2, 0.5784, 0.3781], ["Ti", 0.3359, 0.3489, 0.9905], ["Si", 0.8888, 0.2783, 0.823], ["Si", 0.6285, 0.4915, 0.1565], ["O", 0.5158, 0.3605, 0.7102], ["O", 0.031, 0.7682, 0.8619], ["O", 0.6597, 0.3674, 0.1199], ["O", 0.4379, 0.4398, 0.8947], ["Si", 0.718, 0.881, 0.3019], ["O", 0.7673, 0.704, 0.8965], ["O", 0.0606, 0.4248, 0.1464], ["Ti", 0.3651, 0.5957, 0.8909], ["Si", 0.579, 0.767, 0.478], ["O", 0.5837, 0.1215, 0.7681], ["O", 0.643, 0.1271, 0.0291], ["O", 0.248, 0.6942, 0.9132], ["Si", 0.8805, 0.4791, 0.6739], ["Si", 0.4995, 0.298, 0.5919], ["O", 0.4908, 0.8324, 0.553], ["Ti", 0.5034, 0.501, 0.4034], ["O", 0.0158, 0.2321, 0.8097], ["O", 0.3413, 0.5289, 0.0418], ["Ti", 0.9011, 0.2134, 0.293], ["O", 0.5158, 0.9937, 0.9345], ["O", 0.2299, 0.2539, 0.3359], ["O", 0.2218, 0.1107, 0.4986], ["O", 0.733, 0.5494, 0.216], ["Ti", 0.1666, 0.3404, 0.2344], ["Ti", 0.6374, 0.9522, 0.0475], ["O", 0.8449, 0.3198, 0.3841], ["O", 0.542, 0.6408, 0.4552], ["O", 0.6162, 0.2337, 0.566], ["O", 0.9574, 0.1072, 0.3756], ["O", 0.6317, 0.8514, 0.7756], ["O", 0.7003, 0.7828, 0.5313], ["Ti", 0.0766, 0.5655, 0.1319], ["Ti", 0.1604, 0.2598, 0.776], ["O", 0.7512, 0.016, 0.6169], ["O", 0.2091, 0.5441, 0.5357], ["O", 0.3539, 0.5527, 0.3499], ["O", 0.2793, 0.3403, 0.1314], ["O", 0.3434, 0.9823, 0.5848], ["Ti", 0.2465, 0.9718, 0.4173], ["O", 0.7621, 0.9493, 0.9479], ["Si", 0.0588, 0.7856, 0.488], ["Si", 0.3027, 0.114, 0.6076], ["O", 0.2085, 0.5987, 0.213], ["Ti", 0.5127, 0.8577, 0.8646], ["O", 0.2224, 0.3284, 0.8975], ["Ti", 0.3676, 0.5781, 0.1842], ["O", 0.8673, 0.8405, 0.7186], ["O", 0.9338, 0.8326, 0.4907], ["O", 0.7716, 0.4421, 0.6036], ["O", 0.3274, 0.5698, 0.747], ["Ti", 0.7677, 0.8456, 0.8419], ["O", 0.4837, 0.6889, 0.8791], ["O", 0.9831, 0.4587, 0.587], ["Ti", 0.6919, 0.1456, 0.6684], ["O", 0.1326, 0.4464, 0.3654], ["O", 0.6299, 0.5156, 0.8318], ["O", 0.9616, 0.6337, 0.1973], ["O", 0.7075, 0.9406, 0.1846], ["O", 0.0972, 0.6917, 0.3994], ["O", 0.175, 0.3542, 0.6645], ["O", 0.7589, 0.9564, 0.4034], ["Si", 0.3837, 0.8592, 0.6302], ["O", 0.0709, 0.5906, 0.985], ["O", 0.1678, 0.0314, 0.3118], ["Ti", 0.4574, 0.8482, 0.2453], ["O", 0.8926, 0.4083, 0.7863], ["O", 0.8517, 0.562, 0.4124], ["O", 0.5111, 0.4997, 0.2291], ["Ti", 0.8392, 0.631, 0.2803], ["O", 0.6054, 0.5711, 0.0499], ["O", 0.0762, 0.7308, 0.6119], ["Ti", 0.7355, 0.2509, 0.0544], ["O", 0.5889, 0.8304, 0.3481]]}, "structure_after_r2scan": {"lattice_angstrom": [[12.128, 0.004, 0.309], [0.004, 11.942, -0.248], [0.309, -0.248, 12.072]], "sites_fractional": [["O", 0.879, 0.6123, 0.7153], ["O", 0.7897, 0.7768, 0.28], ["Si", 0.1168, 0.6519, 0.8997], ["O", 0.8209, 0.1814, 0.171], ["O", 0.3523, 0.88, 0.3548], ["O", 0.4714, 0.3794, 0.4843], ["O", 0.4061, 0.8764, 0.7607], ["O", 0.4063, 0.2009, 0.5913], ["O", 0.136, 0.8956, 0.503], ["Ti", 0.9693, 0.726, 0.752], ["O", 0.0716, 0.2631, 0.4938], ["Ti", 0.2245, 0.6364, 0.6617], ["O", 0.8377, 0.2634, 0.943], ["O", 0.6045, 0.819, 0.987], ["O", 0.4198, 0.7074, 0.1787], ["O", 0.4104, 0.2274, 0.9596], ["O", 0.114, 0.6013, 0.7717], ["O", 0.2938, 0.7641, 0.6123], ["Ti", 0.787, 0.4456, 0.4441], ["O", 0.4843, 0.9437, 0.1551], ["O", 0.2345, 0.1431, 0.7202], ["O", 0.6014, 0.3075, 0.8808], ["Ti", 0.6282, 0.6389, 0.9206], ["Ti", 0.1106, 0.3976, 0.539], ["Ti", 0.1151, 0.1581, 0.3778], ["Si", 0.5475, 0.4078, 0.8149], ["O", 0.6528, 0.452, 0.3866], ["O", 0.8026, 0.2088, 0.7316], ["Ti", 0.7968, 0.8966, 0.5186], ["O", 0.053, 0.2307, 0.2472], ["Ti", 0.5417, 0.165, 0.9118], ["Ti", 0.2063, 0.5762, 0.3848], ["Ti", 0.3298, 0.3564, 0.9856], ["Si", 0.8814, 0.2778, 0.8149], ["Si", 0.6369, 0.4911, 0.1486], ["O", 0.519, 0.3677, 0.691], ["O", 0.0242, 0.7487, 0.8932], ["O", 0.674, 0.3641, 0.1179], ["O", 0.4272, 0.441, 0.8777], ["Si", 0.7106, 0.8836, 0.2947], ["O", 0.7635, 0.6978, 0.9043], ["O", 0.0502, 0.4277, 0.1732], ["Ti", 0.3642, 0.5999, 0.8879], ["Si", 0.5764, 0.7657, 0.4715], ["O", 0.5817, 0.1165, 0.7652], ["O", 0.6339, 0.1386, 0.0322], ["O", 0.2431, 0.6907, 0.9217], ["Si", 0.8753, 0.4826, 0.674], ["Si", 0.5056, 0.2923, 0.5784], ["O", 0.492, 0.8364, 0.5523], ["Ti", 0.5099, 0.4949, 0.3947], ["O", 0.0099, 0.2377, 0.7996], ["O", 0.346, 0.5288, 0.0391], ["Ti", 0.9072, 0.2059, 0.2934], ["O", 0.5132, 1.0, 0.9372], ["O", 0.2325, 0.2489, 0.3277], ["O", 0.2299, 0.1135, 0.4956], ["O", 0.7398, 0.5568, 0.1993], ["Ti", 0.166, 0.3406, 0.2397], ["Ti", 0.6256, 0.9638, 0.0497], ["O", 0.8537, 0.3232, 0.3797], ["O", 0.5357, 0.6395, 0.4497], ["O", 0.6208, 0.2217, 0.5579], ["O", 0.9585, 0.1066, 0.3802], ["O", 0.6358, 0.8527, 0.7753], ["O", 0.6983, 0.7802, 0.5163], ["Ti", 0.0839, 0.5615, 0.1378], ["Ti", 0.1559, 0.2671, 0.7763], ["O", 0.7539, 0.0063, 0.6163], ["O", 0.2134, 0.5426, 0.5403], ["O", 0.3571, 0.5445, 0.3488], ["O", 0.2762, 0.3531, 0.132], ["O", 0.3404, 0.9831, 0.5885], ["Ti", 0.2416, 0.9657, 0.4257], ["O", 0.7563, 0.9636, 0.9586], ["Si", 0.0581, 0.7871, 0.5063], ["Si", 0.3038, 0.1169, 0.605], ["O", 0.2128, 0.5912, 0.22], ["Ti", 0.5122, 0.8623, 0.8619], ["O", 0.2152, 0.332, 0.9016], ["Ti", 0.3712, 0.569, 0.1848], ["O", 0.8754, 0.8433, 0.758], ["O", 0.9318, 0.8266, 0.4963], ["O", 0.7731, 0.4533, 0.5962], ["O", 0.3332, 0.5824, 0.7417], ["Ti", 0.7574, 0.8455, 0.8614], ["O", 0.4801, 0.6959, 0.8863], ["O", 0.984, 0.4606, 0.59], ["Ti", 0.6901, 0.1403, 0.6637], ["O", 0.1366, 0.4433, 0.375], ["O", 0.6216, 0.5216, 0.8177], ["O", 0.9726, 0.6517, 0.1893], ["O", 0.6934, 0.9445, 0.1832], ["O", 0.1085, 0.6943, 0.415], ["O", 0.1772, 0.3612, 0.6684], ["O", 0.753, 0.9629, 0.3944], ["Si", 0.3827, 0.8623, 0.6317], ["O", 0.0862, 0.5585, 0.9874], ["O", 0.1682, 0.0191, 0.3187], ["Ti", 0.4545, 0.8436, 0.248], ["O", 0.8764, 0.4081, 0.7823], ["O", 0.8587, 0.5695, 0.3966], ["O", 0.5193, 0.4944, 0.2259], ["Ti", 0.8443, 0.6371, 0.2672], ["O", 0.6041, 0.5608, 0.0425], ["O", 0.0711, 0.7364, 0.6292], ["Ti", 0.7471, 0.2391, 0.0634], ["O", 0.5853, 0.8286, 0.344]]}, "run_times": ["r²SCAN and HSE06 on the channel's crystal in our DFT code (8 atoms): 8 s on 16 vCPUs (Intel Xeon).", "melt and quench of the insulator on the channel with PET-MAD, 10 runs (279 atoms): 758 to 2,045 s each on 16 vCPUs (AMD EPYC, Intel Xeon).", "r²SCAN relaxation of the stack in our DFT code, 10 runs (375 atoms): 203 to 342 s each on 16 vCPUs (AMD EPYC, Intel Xeon).", "melt, quench and vibrations of the glass with PET-MAD, on its energy's gradient, 6 runs (108 atoms): 2,874 to 3,163 s each on 4 vCPUs (Intel Xeon).", "r²SCAN relaxation of the glass in our DFT code, 6 runs (108 atoms): 190 to 304 s each on 16 vCPUs (AMD EPYC).", "levels of the glass in our DFT code, once with HSE06 and twice with dielectric-dependent PBE0, 6 runs (108 atoms): 334 to 1,108 s each on 16 vCPUs (AMD EPYC, Intel Xeon)."]}